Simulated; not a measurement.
{"material": "amorphous C₅₄Si₄₆ at 2.598 g/cm³", "family": "covalent amorphous films", "design": {"base": "C", "second": "Si", "second_percent": 46, "third": null, "third_percent": 0, "fourth": null, "fourth_percent": 0, "packing": 99}, "nominal_atomic_percent": {"C": 54.0, "Si": 46.0}, "method": "One cell of this glass, which learned potentials quenched from the melt and DFT then relaxed. One cell's values scatter about the glass's. Springs hindered gas molecules from forming while it was hot, and where there is Si they also hinder any O from bonding to C or H. The density is an input. So fast a quench leaves far more dangling bonds than a real film has, and the composition may really crystallise or unmix. VASP then calculated the cells in r²SCAN+rVV10 at one k-point, without spin. A cell counts as relaxed if no force is over 0.15 eV/Å. A learned potential proposes how the ions follow a strain or a field, and directions in which it slides are pinned. That can leave one cell's modulus a fifth too high. The moduli are Voigt's averages, an upper bound. Neighbours are counted within 0.4 Å of the sum of their covalent radii but not across four-membered rings, and their means are over the atoms other than hydrogen. The mean bond length averages each kind of bond's median, and leaves out bonds to hydrogen. The formation energy is from the elements' crystals and molecules, whose runs had their own cutoff and k-meshes, with no correction. The electrons' responses are plain r²SCAN's. The spectrum is of independent electrons on a finer mesh, with the empty bands raised by HSE06's shift. The index is at 633 nm, from ε∞ in a finite field, with that spectrum's dispersion. A defect's absorption can pull a cell's index below √ε∞.", "check_against_measurements": {"summary": "Against measurements on deposited films, at their measured densities, this method's mean error, and its root-mean-square error in a change, were: Young's modulus 15% high and 31% (9 cases, and 4 with no value); index 31% high and 76% (10 cases, and 7 with no value); dielectric constant κ 4% low and 23% (13 cases, and 1 with no value). Over amorphous materials of all sorts, they were 1% high and 2% for 50 bond lengths, and 1% high and 13% for 53 coordination numbers. The index did no better than predicting no change. No formation energy or thermal conductivity was compared.", "properties": {"Young's modulus": {"bar": "missed, with an error in a change of 31%, against a bar of 22% and 143% for predicting no change", "least_change_taken_as_resolved": "37%"}, "dielectric constant κ": {"bar": "missed, with an error in a change of 23%, against a bar of 15% and 40% for predicting no change", "least_change_taken_as_resolved": "27%"}, "mean bond length": {"bar": "missed, with an error in a change of 2.7% among films, against a bar of 2% and 22% for predicting no change", "least_change_taken_as_resolved": "4%"}, "mean coordination number": {"bar": "missed, with an error in a change of 13% (15% among films), against a bar of 10% and 69% for predicting no change", "least_change_taken_as_resolved": "17%"}}, "failed": {"refractive index": "an error in a change of 76%, against a bar of 3.5% and 18% for predicting no change"}}, "atoms_in_the_cell": {"C": 54, "Si": 46}, "density_g_per_cm3": 2.598, "youngs_modulus_gpa": 245.856, "mean_coordination": 3.86, "mean_bond_length_angstrom": 1.915, "formation_energy_ev_per_atom": 0.292, "pressure_gpa": -12.025, "bulk_modulus_gpa": 122.255, "shear_modulus_gpa": 105.533, "hse06_gap_between_levels_at_gamma_ev": 0.586, "failures": ["It gave no response to a field. Its gap in r²SCAN is under 0.25 eV, which is too narrow for a finite field."], "structure_from_the_learned_potential": {"cubic_cell_side_angstrom": 10.744, "positions_angstrom": {"C": [[10.281, 2.214, 9.385], [5.728, 9.593, 7.67], [6.2, 8.31, 2.786], [10.002, 1.011, 3.674], [9.621, 8.397, 6.144], [3.518, 7.662, 3.86], [1.68, 6.776, 5.813], [3.405, 3.628, 9.461], [3.43, 7.195, 7.904], [0.712, 10.621, 10.689], [3.411, 8.541, 0.893], [2.718, 6.706, 9.178], [9.463, 3.97, 3.728], [10.485, 3.645, 6.84], [0.332, 5.507, 9.224], [2.582, 4.659, 3.55], [8.107, 5.654, 5.511], [0.935, 4.529, 6.532], [7.55, 0.146, 3.997], [9.228, 5.989, 1.294], [0.639, 5.891, 6.301], [6.075, 7.417, 9.691], [4.023, 0.524, 9.909], [4.686, 3.004, 4.505], [8.975, 2.881, 9.176], [8.493, 5.872, 8.058], [1.807, 1.257, 7.715], [2.032, 5.381, 0.802], [6.091, 3.482, 10.548], [8.833, 8.914, 9.207], [5.732, 5.332, 2.547], [5.285, 6.199, 10.34], [6.298, 8.822, 10.543], [5.316, 4.775, 7.22], [9.444, 0.599, 6.999], [7.477, 3.095, 6.497], [3.791, 2.773, 1.848], [6.975, 0.96, 9.048], [9.672, 9.079, 4.974], [7.829, 6.176, 4.272], [4.344, 10.414, 3.255], [4.581, 7.156, 5.004], [0.541, 7.971, 0.271], [0.79, 2.409, 1.862], [4.424, 1.752, 7.055], [9.065, 9.298, 1.746], [0.258, 6.824, 3.09], [8.804, 1.698, 1.16], [1.323, 9.761, 2.96], [2.401, 4.129, 6.58], [2.353, 1.57, 4.514], [3.161, 9.65, 5.939], [1.003, 8.964, 8.142], [8.077, 6.371, 0.563]], "Si": [[5.186, 0.62, 8.354], [5.095, 4.569, 9.192], [10.404, 8.646, 3.224], [9.557, 6.54, 6.527], [3.002, 2.78, 7.843], [3.774, 5.915, 6.518], [1.021, 0.969, 3.279], [6.062, 6.695, 3.739], [9.093, 0.187, 5.048], [2.873, 9.453, 4.096], [5.544, 3.019, 6.156], [6.339, 5.246, 0.843], [1.989, 6.448, 3.985], [2.134, 3.795, 1.934], [2.041, 4.987, 9.712], [9.81, 2.591, 2.67], [6.081, 9.883, 3.974], [0.365, 6.414, 1.219], [9.733, 4.508, 8.512], [0.962, 7.349, 9.304], [3.963, 1.531, 3.386], [1.828, 10.667, 9.106], [4.403, 8.626, 2.438], [7.997, 7.043, 9.451], [1.645, 9.296, 1.09], [5.041, 9.044, 5.925], [9.985, 9.272, 0.04], [0.066, 1.867, 7.613], [4.281, 2.476, 0.048], [4.493, 4.134, 3.034], [9.88, 9.486, 7.683], [8.111, 1.812, 7.771], [7.158, 5.003, 6.984], [7.395, 8.373, 1.373], [2.198, 8.277, 6.843], [4.467, 9.531, 10.461], [2.9, 0.748, 6.215], [9.024, 3.796, 5.478], [8.633, 0.309, 2.492], [4.811, 8.248, 8.568], [7.625, 2.307, 10.395], [7.157, 9.816, 9.104], [3.449, 6.733, 0.156], [9.34, 5.67, 3.135], [2.8, 3.398, 4.882], [10.664, 1.568, 0.34]]}}, "structure_relaxed_by_dft": {"cubic_cell_side_angstrom": 10.744, "positions_angstrom": {"C": [[10.243, 2.236, 9.384], [5.73, 9.6, 7.66], [6.206, 8.296, 2.785], [9.988, 1.036, 3.672], [9.607, 8.42, 6.168], [3.534, 7.639, 3.866], [1.534, 6.852, 5.777], [3.398, 3.612, 9.464], [3.372, 7.139, 7.837], [0.685, 10.62, 10.676], [3.407, 8.515, 0.9], [2.709, 6.685, 9.142], [9.416, 3.999, 3.695], [10.517, 3.663, 6.816], [0.309, 5.513, 9.328], [2.586, 4.649, 3.551], [8.099, 5.684, 5.534], [0.939, 4.557, 6.478], [7.545, 0.136, 4.004], [9.228, 6.011, 1.304], [0.586, 5.918, 6.274], [6.075, 7.402, 9.65], [4.01, 0.521, 9.902], [4.683, 2.995, 4.505], [8.977, 2.856, 9.205], [8.485, 5.84, 8.083], [1.808, 1.269, 7.702], [2.102, 5.377, 0.817], [6.077, 3.472, 10.554], [8.834, 8.918, 9.198], [5.71, 5.322, 2.535], [5.284, 6.191, 10.31], [6.293, 8.821, 10.516], [5.349, 4.741, 7.25], [9.467, 0.614, 6.993], [7.499, 3.098, 6.478], [3.792, 2.745, 1.851], [6.976, 0.971, 9.029], [9.704, 9.102, 4.976], [7.84, 6.187, 4.264], [4.342, 10.4, 3.238], [4.607, 7.115, 5.017], [0.538, 7.967, 0.271], [0.781, 2.429, 1.859], [4.42, 1.756, 7.042], [9.053, 9.293, 1.745], [0.276, 6.838, 3.078], [8.788, 1.685, 1.152], [1.32, 9.769, 2.955], [2.421, 4.182, 6.562], [2.342, 1.563, 4.515], [3.166, 9.652, 5.928], [1.018, 9.012, 8.161], [8.097, 6.472, 0.575]], "Si": [[5.171, 0.626, 8.347], [5.091, 4.536, 9.207], [10.404, 8.664, 3.214], [9.512, 6.557, 6.538], [3.009, 2.787, 7.838], [3.916, 5.835, 6.547], [1.015, 0.959, 3.28], [6.071, 6.675, 3.713], [9.102, 0.187, 5.046], [2.872, 9.446, 4.09], [5.546, 3.011, 6.15], [6.296, 5.221, 0.844], [2.043, 6.426, 3.952], [2.159, 3.787, 1.93], [2.046, 4.976, 9.732], [9.789, 2.603, 2.669], [6.081, 9.85, 3.974], [0.409, 6.367, 1.163], [9.781, 4.552, 8.506], [0.966, 7.367, 9.312], [3.949, 1.509, 3.386], [1.817, 10.668, 9.103], [4.411, 8.606, 2.439], [7.999, 7.059, 9.446], [1.643, 9.273, 1.098], [5.057, 9.022, 5.918], [9.965, 9.262, 0.044], [0.072, 1.881, 7.558], [4.268, 2.445, 0.048], [4.499, 4.118, 3.028], [9.886, 9.499, 7.689], [8.098, 1.787, 7.72], [7.175, 4.984, 6.995], [7.386, 8.333, 1.354], [2.159, 8.339, 6.829], [4.441, 9.509, 10.444], [2.913, 0.75, 6.196], [9.001, 3.826, 5.457], [8.637, 0.292, 2.495], [4.771, 8.253, 8.555], [7.596, 2.296, 10.424], [7.151, 9.803, 9.077], [3.472, 6.721, 0.148], [9.381, 5.733, 3.166], [2.809, 3.382, 4.876], [10.653, 1.555, 0.394]]}}, "run_times": ["melt and quenches on learned NEPs in LAMMPS, and an anneal on PET-MAD-S 1.6, 6 runs (100 atoms): 3,178 to 3,315 s each on 4 vCPUs (Intel Xeon).", "r²SCAN+rVV10 relaxation in VASP, 6 runs (100 atoms): 334 to 1,867 s each on 16 vCPUs (AMD EPYC, Intel Xeon).", "r²SCAN response to a field in VASP, with no result, 2 runs: 43 to 71 s each on 16 vCPUs (AMD EPYC, Intel Xeon).", "r²SCAN+rVV10 elastic constants in VASP, 6 runs (100 atoms): 534 to 1,924 s each on 16 vCPUs (AMD EPYC, Intel Xeon).", "HSE06 levels in VASP, 4 runs (100 atoms): 102 to 318 s each on 16 vCPUs (AMD EPYC, Intel Xeon).", "r²SCAN optical spectrum in VASP, 4 runs (100 atoms): 310 to 461 s each on 16 vCPUs (AMD EPYC, Intel Xeon).", "r²SCAN response to a field in VASP, 2 runs (100 atoms): 782 to 1,085 s each on 16 vCPUs (AMD EPYC).", "r²SCAN+rVV10 force constants in VASP, 2 runs (100 atoms): 481 to 729 s each on 16 vCPUs (AMD EPYC)."]}